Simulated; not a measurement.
{"formula": "HfO2", "space_group": "Pca2_1", "property": "spin–orbit splittings at the band edges", "method": {"name": "r²SCAN with spin–orbit coupling", "program": "dft", "known_error": "In our tests on 11 semiconductors with no atom heavier than tellurium, r²SCAN's split-off energies were typically 5% under the measured ones (in Carrier and Wei, arXiv:cond-mat/0403409), while its gaps are usually too narrow, and its spin splittings have had only one test against measurement (Sakano et al., arXiv:1205.3005)."}, "notes": ["The bands, and so the gap, were made self-consistent with spin–orbit coupling, with no atom moved.", "Coordinates of k are in the reciprocal axes of the conventional cell.", "The remaining notes are on the crystal's structure and ground state.", "The gap in r²SCAN is typically 20 to 30% too narrow, by our tests."], "structure": {"cell": {"a": 5.247, "b": 5.03, "c": 5.059}, "sites": [["Hf", "4a", 0.0325, 0.233, 0], ["O", "4a", 0.133, 0.43, 0.3604], ["O", "4a", 0.2321, 0.9612, 0.7499]], "relaxed_in": "r²SCAN", "starting_structure": "a calculated one from the Materials Project"}, "values": {"r²SCAN_gap_without_the_coupling_eV": 4.94, "r²SCAN_gap_with_the_coupling_eV": 4.89, "valence_top_at": "near k = (0, 0.02, 0)", "conduction_bottom_at": "near k = (0.26, 0.43, 0.37)", "valence_spin_splitting_meV": 1, "valence_spin_splitting_coefficient_α_eV_Å": 0.07, "conduction_spin_splitting_meV": 88}, "measured": ["Measured on HfO2 (amorphous): band gap 5.7 eV (electron energy loss spectroscopy).", "Measured on HfO2 (monoclinic, P21/c): band gap 5.7 eV.", "Measured on HfO2 (phase not stated): band gap 5.8 eV (approximate)."], "ground_state": {"method": "r²SCAN", "program": "dft", "energy_above_hull_meV_per_atom": 20, "magnetic_order": "none"}, "notes_on_the_results": {"notes": ["Without the coupling, the valence edge at Γ has three levels within 184 meV. With it, the second pair of levels there lies 57 meV lower than the first, and the third 194 meV lower. The closest fit to one threefold level has a split-off energy of 49 meV. That doesn't count as a value, since unrelated levels can fit so small an energy by chance.", "Without the coupling, the conduction edge isn't a threefold level that lies clear of the other bands, so it gets no split-off energy.", "Spins at the valence edge: the band's two branches lie 1.2 meV apart. The edge lies 0.026 Å⁻¹ from Γ, where time reversal makes them meet, and under 1 meV higher than the band there. Near Γ they part by 2αk, with a linear coefficient α of 0.07 eV Å along [1 0 0] and next to nothing across it. The spins keep mostly to one axis, along [0 1 0]. Their component along it makes up 92% of their squared length, with each direction of k weighted by its splitting squared.", "Spins at the conduction edge: the band's two branches lie 88 meV apart. The edge is a valley away from the k-points at which time reversal makes them meet, so it has no Rashba coefficient.", "The remaining notes are on the crystal's structure and ground state.", "The crystal lies 20 meV per atom above another structure of this formula, a measured one (COD 1528988) in space group P2_1/c."]}, "run_times": {"this_property": ["r²SCAN+SOC single point with band energies (12 atoms, 96 k-points, with a search for the band edges): 2.7 min on 16 vCPUs (AMD EPYC)."]}}